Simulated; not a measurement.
{"formula": "Bi4Te5S", "space_group": "Cm", "property": "electronic permittivity and Born charges", "method": {"name": "HSE06 perturbation theory, with the ions held, on the structure from r²SCAN+rVV10", "program": "dft", "known_error": "In our tests of HSE06 on 19 crystals without moments, the electronic permittivity was typically 2% from the measured one, and at worst 35% too low."}, "notes": ["Those differ slightly, which adds to the error of any difference between the runs, and can by itself fail a check.", "The structure's stability wasn't tested in HSE06.", "The remaining notes are on the crystal's structure and ground state.", "Without spin–orbit coupling, the gap in r²SCAN+rVV10 of a compound of Pb, Bi or Po can be far wider than the real one, as it is in PbTe and Bi₂Te₃.", "With spin–orbit coupling a gap in r²SCAN+rVV10 is usually too narrow, so it needn't be nearer the real one than the gap without."], "caution": "Some of these results are doubtful; see the notes after them.", "values": {"electronic_permittivity": null, "refractive_index": null, "principal_refractive_indices": null, "birefringence": null, "reflectance_below_the_gap": null, "electronic_polarisability_Å3_per_formula_unit": null, "electronic_permittivity_tensor": null, "born_charges_e": null}, "structure": {"cell": {"a": 20.866, "b": 4.335, "c": 7.49, "beta": 97.09}, "sites": [["Bi", "2a", 0, 0, 0], ["Bi", "2a", 0.2017, 0, 0.4103], ["Bi", "2a", 0.4974, 0, 0.5204], ["Bi", "2a", 0.6968, 0, 0.9108], ["Te", "2a", 0.0997, 0, 0.7068], ["Te", "2a", 0.2827, 0, 0.0997], ["Te", "2a", 0.5962, 0, 0.21], ["Te", "2a", 0.7838, 0, 0.6107], ["Te", "2a", 0.9161, 0, 0.3146], ["S", "2a", 0.4359, 0, 0.8204]], "relaxed_in": "r²SCAN+rVV10", "starting_structure": "a calculated one, made by putting other elements into a structure from the Materials Project or the Crystallography Open Database and relaxing it with the learned potential PET-OMat"}, "ground_state": {"method": "r²SCAN+rVV10", "program": "dft", "energy_above_hull_meV_per_atom": 28, "magnetic_order": "none"}, "notes_on_the_results": {"notes": ["The numbers that follow are only as calculated, and are too unsure to count as results. The response to a field didn't converge with the k-points of our usual mesh, and no finer one was run.", "Electronic permittivity ε∞, with the ions held: 21.24 along b, and from 13.07 to 20.36 in the plane of a and c, with a mean of 18.22. Well below the gap and above the vibrations, the mean gives a refractive index of 4.269, and the birefringence is 0.992. Light that passes straight through the layers has indices of 4.508 and 4.608, which differ by 0.100.", "Born charges in e, as means over directions, with their range over an element's sites: Bi +5.28 to +6.54, Te −5.67 to −2.79, S −4.38.", "Where the gap without exact exchange is narrow or closed, as it is here, HSE06's electronic permittivity can be far off.", "Spin–orbit coupling closes the gap in r²SCAN+rVV10, so these values, which leave it out, may be far off."]}, "run_times": {"this_property": ["HSE06 single point (10 atoms, 25 k-points): 32 s on 16 vCPUs (AMD EPYC).", "HSE06 DFPT permittivity and Born charges with their ground state (10 atoms, 25 k-points): 15 min on 32 vCPUs (AMD EPYC).", "r²SCAN DFPT permittivity and Born charges with their ground state (10 atoms, 25 k-points): 1.9 min on 16 vCPUs (Intel Xeon).", "r²SCAN DFPT permittivity and Born charges with their ground state (10 atoms, 135 k-points, further k-points of its own for the field's response): 10 min on 4 vCPUs (Intel Xeon 6975P-C).", "Together these used 9.1 vCPU-hours."]}}